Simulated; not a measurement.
{"formula": "HgCd3Te4", "space_group": "P-43m", "property": "doping limits", "method": {"name": "r²SCAN+rVV10 supercells of the charged native defects, at one k-point, corrected for their size, and set against HSE06's band edges", "program": "VASP 6.6.1, with our DFT code for the band edges and the permittivity, and pydefect 0.10.1 for the correction", "known_error": "Where two crystals' limits differed by 0.75 eV or more, the one with the lower value had reached the higher measured carrier density in 26 of 26 p-type pairs, mostly against three oxides, and 36 of 47 n-type ones, and in wide gaps the limits can be too hopeful by 0.7 eV or more."}, "notes": ["The limits are from vacancies of Hg, Cd and Te; interstitial Hg, Cd and Te; the antisites Te on Hg, Te on Cd, Hg on Te and Cd on Te. Net charges are in brackets, with any spin. With its electrons paired, each is taken at its usual charges, or, if it has none, at growing charges of both signs, up to one that is too great for it, and beyond 4 only as far as its ions' full charges lead. Unpaired electrons are tried where one of those states has a level for them. A listed state needn't be the defect's stable one anywhere in the gap, and at a high charge may include carriers that the host traps beside it. The supercell has 48 atoms, and its images lie 11.3 Å apart. There, at one mean-value k-point, away from Γ, VASP relaxed 48 defect structures with PBEsol, and then, with r²SCAN+rVV10, each defect's best at each charge that it held. A relaxation stops, often at its first step in the second functional, once it is predicted to gain under 4 meV more in the first or 8 meV in the second, and that gain is counted. One that runs out of steps may have up to 50 meV left. The size correction (after Kumagai and Oba) uses a static permittivity of 13.2.", "A limit is the Fermi level at which the first of these native defects costs nothing, and says nothing of whether a dopant dissolves or is shallow.", "The remaining notes are on the crystal's structure and ground state.", "The ground state's two gaps alone don't show whether spin–orbit coupling has inverted the bands.", "Without spin–orbit coupling, a narrow gap in r²SCAN+rVV10 of a compound of Sb, Te, Hg or Tl can be too wide as well as too narrow.", "With spin–orbit coupling a gap in r²SCAN+rVV10 is usually too narrow, unless the bands are inverted, so it needn't be nearer the real one than the gap without."], "caution": "Some of these results are doubtful; see the notes after them.", "values": {"host_band_gap_eV": 1.12, "p_type_limit_above_valence_band_eV": -0.16, "n_type_limit_below_conduction_band_eV": -0.17, "growth_for_these_limits": "the best for each doping"}, "structure": {"cell": {"a": 6.519}, "sites": [["Hg", "1a", 0, 0, 0], ["Cd", "3c", 0, 0.5, 0.5], ["Te", "4e", 0.2506, 0.2506, 0.2506]], "relaxed_in": "r²SCAN+rVV10", "starting_structure": "an ordered model of a disordered alloy, made by putting other elements into a structure from the Materials Project or the Crystallography Open Database and relaxing it with the learned potential PET-OMat"}, "ground_state": {"method": "r²SCAN+rVV10", "program": "our DFT code", "energy_above_hull_meV_per_atom": 4, "magnetic_order": "none"}, "notes_on_the_results": {"notes": ["Aligned by the mean electrostatic potential, HSE06's valence-band top lies 0.21 eV below r²SCAN+rVV10's, and its conduction-band bottom 0.21 eV above r²SCAN+rVV10's, whose gap is 0.70 eV with the supercell's settings. These values leave out spin–orbit coupling, which narrows the ground state's gap by 0.26 eV. The chemical potentials are bounded by the crystal's competing phases, calculated in our DFT code with r²SCAN+rVV10 at 0 K. Any lower form of its own formula is ignored. These energies put the crystal 4 meV per atom above its competing phases of other formulas, which is within the functional's error, so it is taken as level with them, which narrows the chemical potentials' range or fixes them.", "p-type limit: −0.16 eV, counted from the valence-band top into the gap, and so inside the band. Only with the Fermi level there would interstitial Cd (2+) cost nothing. By HSE06's edges that is too near the edge to tell whether p-type doping is hindered. This is with chemical potentials, counted from the elements at 0 K, of −0.32 eV for Hg, −1.03 eV for Cd and 0.00 eV for Te, in equilibrium with elemental Te, solid CdTe from the Materials Project and solid HgTe from the Materials Project.", "In that growth, with the Fermi level at the valence-band top, the formation energies, in the order in which the donors would pin it, are 0.32 eV for interstitial Cd (2+), 0.38 eV for interstitial Hg (2+), 0.94 eV for Te on Cd (2+), 1.01 eV for Te on Hg (2+), 1.19 eV for Hg on Te (2+), 1.19 eV for the Te vacancy (2+), 2.87 eV for Cd on Te (4+), 2.89 eV for Cd on Te (3+, spin 1/2), 1.11 eV for interstitial Hg (+, spin 1/2), 1.12 eV for Te on Cd (+, spin 1/2), 1.15 eV for Te on Hg (+, spin 1/2), 2.45 eV for Cd on Te (2+), 1.59 eV for interstitial Cd (+, spin 1/2), 2.13 eV for Hg on Te (+, spin 1/2) and 3.19 eV for Cd on Te (+, spin 1/2). Where a defect costs more at a greater charge, by these energies it never takes that charge with the Fermi level in the gap. Interstitial Cd (2+) has 4 Te at 2.88 Å and 6 Cd at 3.35 Å.", "n-type limit: −0.17 eV, counted from the conduction-band bottom into the gap, and so inside the band. Only with the Fermi level there would the Cd vacancy (2−) cost nothing. By HSE06's edges that is too near the edge to tell whether n-type doping is hindered. This is with chemical potentials, counted from the elements at 0 K, of 0.00 eV for Hg, −0.71 eV for Cd and −0.32 eV for Te, in equilibrium with elemental Hg, solid CdTe from the Materials Project and solid HgTe from the Materials Project.", "In that growth, with the Fermi level at the conduction-band bottom, the formation energies, in the order in which the acceptors would pin it, are 0.34 eV for the Cd vacancy (2−), 0.43 eV for the Hg vacancy (2−), 1.95 eV for the Te vacancy (2−), 4.72 eV for Hg on Te (4−), 2.47 eV for Hg on Te (2−), 3.76 eV for Hg on Te (3−, spin 1/2), 5.21 eV for Cd on Te (4−), 1.40 eV for the Cd vacancy (−, spin 1/2), 4.42 eV for Cd on Te (3−, spin 1/2), 1.49 eV for the Hg vacancy (−, spin 1/2), 3.40 eV for Cd on Te (2−), 3.73 eV for interstitial Te (2−), 2.13 eV for the Te vacancy (−, spin 1/2), 2.19 eV for Hg on Te (−, spin 1/2), 3.20 eV for interstitial Te (−, spin 1/2) and 3.25 eV for Cd on Te (−, spin 1/2). Where a defect costs more at a greater charge, by these energies it never takes that charge with the Fermi level in the gap. Around the Cd vacancy (2−), its 4 nearest Te (at first 2.82 Å away) move about 0.3 Å inwards.", "Te on Hg (4+), Te on Hg (3+), Te on Cd (4+), Te on Cd (3+), Hg on Te (4+) and Hg on Te (3+) are left out, since each doesn't hold that charge here, and takes electrons from the valence band or from distant atoms. Whether a defect holds a charge was tested only in PBEsol or r²SCAN, so a state that is left out might be held with the Fermi level between r²SCAN's band edge and HSE06's. The p-type limit lies beyond r²SCAN's own band edge, so such a state could pin the Fermi level sooner. A hole or an electron in a wide orbital that is made of a band's own states is taken to move with that band's edge from r²SCAN to HSE06. The formation energies above include that change, which is 0.21 eV for the Hg vacancy (−, spin 1/2) and 0.21 eV for the Cd vacancy (−, spin 1/2).", "Another form of this crystal is 1 meV per atom lower, so this one may be unstable to a distortion that this supercell can't hold."]}, "run_times": {"this_property": ["Our DFT code, r²SCAN single point, 2 runs (8 atoms): 6 s (32 k-points) and 10 s (128 k-points) on 4 vCPUs (AMD EPYC).", "Our DFT code, r²SCAN single point with band energies, 3 runs (8 atoms, 5×5×5 k-mesh): from 9 s (bands at 2 k-points) to 16 s (bands at 36 k-points) on 4 vCPUs (AMD EPYC), summing to 35 s.", "Our DFT code, HSE06 single point (8 atoms, 54 k-points): 28 s on 16 vCPUs (AMD EPYC).", "Our DFT code, r²SCAN DFPT Γ-point phonons, permittivity and Born charges with their ground state (8 atoms, 128 k-points, 128-point k-mesh for the density and further k-points of its own for the field's response): 70 s on 16 vCPUs (AMD EPYC).", "pydefect, finite-size charge corrections, 79 runs: 2 to 4 s each on 4 vCPUs (Intel Xeon), summing to 3.6 min.", "Its runs, timed or not, include those on the perfect crystal, and any on an element, but not those behind its hull of competing phases."]}}